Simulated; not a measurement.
{"formula": "Fe4O(PO4)2", "space_group": "P2_1/c", "property": "dielectric response", "method": {"name": "r²SCAN+U (U = 2.5 eV on Fe) finite displacements for the vibrations and the Born charges, by forces and Berry phases, and HSE06 perturbation theory for the electronic permittivity, at 0 K, in its magnetic order", "program": "dft", "known_error": "In our tests of this method on magnetic insulators in which HSE06 gave a value, most of them with a U, the electronic permittivity was typically 5% from the measured one (12 crystals, whose mean errors reached 10%), and the static one typically 7% (15, many measured at room temperature, whose mean errors reached 21%)."}, "notes": ["Perturbation theory here doesn't take r²SCAN with spin, so the electronic permittivity is HSE06's, on the same structure.", "The indices and the reflectance, at normal incidence, hold well below the gap and above the vibrations, and the polarisability is by Clausius and Mossotti's relation. A single permittivity is a mean over directions, and the single index and the reflectance follow from the mean electronic permittivity. The principal indices are listed lowest first, and the birefringence is their spread.", "Tensors have x along a and y in the plane of a and b, and a Born tensor is that of the atom at its site's listed position, with a row for each direction of the field. An element's sites are numbered in the structure's order.", "The listed frequencies are harmonic, at Γ and transverse, with each degenerate set given once. Stability away from Γ wasn't calculated.", "The remaining notes are on the crystal's structure and ground state.", "In our tests on oxides, the gap in r²SCAN with a U missed measured ones by 0.5 eV on average, and was about as often too wide as too narrow.", "r²SCAN+U can choose the wrong magnetic order, or give one to a crystal that really has none."], "caution": "The crystal's structure or ground state is in some doubt; see the notes after the results.", "values": {"static_permittivity": 9.18, "electronic_permittivity": 3.28, "ionic_permittivity": 5.9, "refractive_index": 1.81, "principal_refractive_indices": [1.807, 1.811, 1.816], "birefringence": 0.009, "reflectance_below_the_gap": 0.083, "electronic_polarisability_Å3_per_formula_unit": 17.4, "static_permittivity_tensor": [[8.66, 0, -0.27], [0, 9.78, 0], [-0.27, 0, 9.1]], "electronic_permittivity_tensor": [[3.3, 0, 0.01], [0, 3.28, 0], [0.01, 0, 3.27]], "born_charges_e": [{"site": "Fe1", "mean": 2.37, "tensor": [[2.52, 0.1, 0.24], [0.29, 2.24, 0.18], [0.23, 0.13, 2.34]]}, {"site": "Fe2", "mean": 2.38, "tensor": [[2.26, -0.01, 0.05], [0.05, 2.86, -0.14], [0.03, -0.3, 2.0]]}, {"site": "Fe3", "mean": 2.45, "tensor": [[2.27, 0.11, 0.05], [0.04, 2.37, -0.02], [0.07, 0.01, 2.7]]}, {"site": "Fe4", "mean": 2.25, "tensor": [[2.43, 0.13, -0.04], [0.02, 1.87, -0.04], [0.02, -0.09, 2.46]]}, {"site": "P1", "mean": 3.73, "tensor": [[3.8, 0.02, -0.21], [-0.08, 3.74, 0.14], [-0.44, -0.04, 3.64]]}, {"site": "P2", "mean": 3.56, "tensor": [[3.59, -0.41, -0.01], [-0.28, 3.34, -0.17], [-0.07, 0.12, 3.75]]}, {"site": "O1", "mean": -1.72, "tensor": [[-2.49, -0.48, 0.26], [-0.5, -1.23, 0.1], [0.17, 0.1, -1.45]]}, {"site": "O2", "mean": -1.79, "tensor": [[-2.46, 0.38, -0.51], [0.32, -1.57, 0.25], [-0.47, 0.24, -1.34]]}, {"site": "O3", "mean": -1.85, "tensor": [[-1.14, -0.14, -0.21], [-0.13, -2.27, -0.48], [-0.17, -0.55, -2.12]]}, {"site": "O4", "mean": -2.06, "tensor": [[-2.24, 0.23, 0.11], [0.38, -2.11, 0.05], [0.16, 0.1, -1.81]]}, {"site": "O5", "mean": -1.84, "tensor": [[-1.55, 0, -0.13], [-0.02, -2.31, 0.25], [-0.13, 0.18, -1.67]]}, {"site": "O6", "mean": -1.89, "tensor": [[-1.61, 0.11, -0.38], [0.16, -1.76, 0.08], [-0.23, 0.02, -2.29]]}, {"site": "O7", "mean": -1.89, "tensor": [[-2.04, 0.48, 0.42], [0.52, -1.8, -0.42], [0.47, -0.3, -1.84]]}, {"site": "O8", "mean": -1.82, "tensor": [[-1.15, -0.01, -0.19], [-0.04, -2.18, -0.28], [-0.22, -0.35, -2.13]]}, {"site": "O9", "mean": -1.87, "tensor": [[-2.19, 0.16, 0.56], [0.15, -1.17, 0.1], [0.55, -0.11, -2.24]]}], "infrared_active_frequencies_cm-1": [78, 94, 103, 105, 116, 118, 121, 124, 130, 133, 146, 148, 149, 158, 160, 164, 171, 171, 174, 182, 192, 194, 196, 198, 205, 215, 216, 219, 221, 223, 233, 237, 245, 256, 263, 274, 277, 288, 289, 295, 300, 308, 315, 341, 346, 369, 373, 389, 395, 409, 415, 447, 450, 467, 484, 488, 496, 526, 539, 541, 546, 552, 553, 566, 568, 572, 579, 610, 615, 633, 640, 921, 928, 931, 935, 952, 954, 977, 985, 996, 1034, 1035, 1048, 1086, 1091, 1108, 1108], "permittivity_that_each_adds": [0.03, 0.03, 0.04, 0.04, 0.0, 0.27, 0.18, 0.07, 0.0, 0.0, 0.01, 0.06, 0.16, 0.06, 0.12, 0.03, 0.12, 0.12, 0.06, 0.23, 0.01, 0.08, 0.05, 0.16, 0.04, 0.15, 0.07, 0.1, 0.1, 0.55, 0.07, 0.0, 0.1, 0.0, 0.18, 0.27, 0.13, 0.09, 0.03, 0.15, 0.01, 0.06, 0.3, 0.11, 0.01, 0.13, 0.04, 0.03, 0.0, 0.01, 0.01, 0.08, 0.03, 0.08, 0.02, 0.01, 0.02, 0.03, 0.02, 0.11, 0.13, 0.02, 0.0, 0.02, 0.0, 0.01, 0.0, 0.05, 0.01, 0.04, 0.01, 0.06, 0.02, 0.03, 0.0, 0.02, 0.08, 0.02, 0.02, 0.08, 0.04, 0.05, 0.0, 0.0, 0.01, 0.08, 0.02], "other_optical_frequencies_cm-1": [73, 76, 80, 92, 92, 103, 110, 118, 124, 128, 130, 135, 140, 146, 148, 154, 157, 160, 165, 172, 180, 182, 186, 191, 193, 198, 199, 208, 213, 214, 218, 225, 236, 240, 246, 250, 259, 267, 274, 276, 283, 292, 303, 305, 309, 317, 337, 351, 376, 384, 391, 397, 417, 425, 439, 451, 468, 473, 490, 493, 534, 539, 540, 545, 550, 553, 557, 560, 568, 576, 621, 625, 641, 648, 920, 922, 934, 942, 952, 959, 967, 977, 993, 1038, 1048, 1065, 1097, 1101, 1107, 1131], "highest_polar_longitudinal_frequency_cm-1": 1171}, "structure": {"cell": {"a": 6.608, "b": 11.323, "c": 9.326, "beta": 104.19}, "sites": [["Fe", "4e", 0.0271, 0.1329, 0.3189], ["Fe", "4e", 0.2698, 0.119, 0.7505], ["Fe", "4e", 0.3218, 0.6037, 0.4665], ["Fe", "4e", 0.4511, 0.5935, 0.1195], ["P", "4e", 0.2033, 0.1721, 0.075], ["P", "4e", 0.2601, 0.6285, 0.8149], ["O", "4e", 0.0059, 0.1071, 0.0845], ["O", "4e", 0.0397, 0.6689, 0.742], ["O", "4e", 0.1684, 0.2013, 0.5146], ["O", "4e", 0.2564, 0.5581, 0.2383], ["O", "4e", 0.2702, 0.5064, 0.8959], ["O", "4e", 0.3236, 0.1949, 0.2398], ["O", "4e", 0.3355, 0.0969, 0.9928], ["O", "4e", 0.3655, 0.712, 0.9433], ["O", "4e", 0.3899, 0.6179, 0.6986]], "relaxed_in": "r²SCAN+U (U = 2.5 eV on Fe)", "starting_structure": "a measured one from the Crystallography Open Database"}, "ground_state": {"method": "r²SCAN+U", "program": "dft", "energy_above_hull_meV_per_atom": 5, "magnetic_order": "ferrimagnetic"}, "notes_on_the_results": {"notes": ["Of the 5.90 that the ions add to the mean permittivity, 0.55 comes from the vibration at 223 cm⁻¹ (kinetic energy 53% O and 39% Fe). The lowest vibration that adds 0.1 or more is at 118 cm⁻¹ (45% O, 42% Fe and 14% P), and adds 0.27. The polar vibrations' mean frequency, weighted by what each adds and taken over inverse squares, is 212 cm⁻¹. That leaves out those under 105 cm⁻¹, which together add only 0.09.", "The lowest optical vibration's kinetic energy is 59% Fe, 30% O and 10% P, and the highest one's 59% O and 41% P.", "The structure's symmetry forbids piezoelectricity.", "A comparison in PBEsol, with a U of 3.5 eV on Fe, on the crystal relaxed again, gave no result. The electrons, or their response, did not reach self-consistency. That relaxation, and any run in PBEsol with phonons or Berry phases, count in this record's times, but not in its values.", "The remaining notes are on the crystal's structure and ground state.", "The lowest calculated mixture of competing phases rests on the fitted energy of Fe, with which that metal's compounds are usually off by 0.1 eV for each of its atoms, and seldom by over 0.3. Alloys and other metal-rich compounds of Fe are left out in r²SCAN+U, and one of them might lower the mixture."]}, "run_times": {"this_property": ["r²SCAN+U finite-difference Γ-point phonons with their ground state (60 atoms, 24 k-points, spin-polarised): 3.4 h on 16 vCPUs (Intel Xeon).", "r²SCAN+U single point with Berry-phase polarisation, 91 runs (60 atoms, 60 k-points, spin-polarised): 93 s to 12 min each on 16 vCPUs, summing to 9.6 h.", "HSE06 single point (60 atoms, 6 k-points, spin-polarised): 70 min on 16 vCPUs (Intel Xeon).", "HSE06 DFPT permittivity and Born charges with their ground state (60 atoms, 6 k-points, further k-points of its own for the field's response, spin-polarised): 35 min on 32 vCPUs (Intel Xeon).", "PBEsol+U single point, 2 runs (60 atoms, spin-polarised): 31 s (20 k-points) and 2.5 min (60 k-points) on 16 vCPUs.", "PBEsol+U search for the lowest filling of the orbitals, with its SCF unconverged (60 atoms, 4 k-points, spin-polarised, light settings): 3.6 min on 4 vCPUs (AMD EPYC).", "PBEsol+U relaxation (60 atoms, 20 k-points, spin-polarised, 14 steps): 86 s on 16 vCPUs (AMD EPYC).", "PBEsol+U single point with band energies, 2 runs (60 atoms, 60 k-points, spin-polarised): 53 s (bands at 5 k-points) and 1.9 min (bands at 68 k-points) on 16 vCPUs (Intel Xeon).", "PBEsol+U DFPT Γ-point phonons, permittivity and Born charges with their ground state, with its SCF unconverged, 2 runs (60 atoms, 24 k-points, spin-polarised): 2.8 to 9.2 h each on 16 vCPUs (Intel Xeon).", "Together these used 440 vCPU-hours."]}}